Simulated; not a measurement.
{"material": "Y₀.₅Bi₀.₅Sc₀.₅In₀.₅O₃/KNbO₃ on Y₀.₅Bi₀.₅Sc₀.₅In₀.₅O₃(001)", "family": "junctions of perovskite oxides", "design": {"substrate": "Y0.5Bi0.5Sc0.5In0.5O3", "face": "001", "first": "Y0.5Bi0.5Sc0.5In0.5O3", "second": "KNbO3"}, "junction": "Y₀.₅Bi₀.₅Sc₀.₅In₀.₅O₃/KNbO₃ on Y₀.₅Bi₀.₅Sc₀.₅In₀.₅O₃(001)", "structure": "perovskite", "substrate": "Y₀.₅Bi₀.₅Sc₀.₅In₀.₅O₃", "face": "(001)", "method": {"program": "dft", "version": "0.2.0 for most permittivities and relaxations of superlattices", "settings": "PAW at 520 eV. Each layer is relaxed in r²SCAN as a strained bulk crystal. Its band edges are those of a dielectric-dependent hybrid, which is PBE0 with its share of exact exchange set once to the inverse of the layer's electronic permittivity in r²SCAN. r²SCAN adds the shifts from a finer k-mesh and from spin–orbit coupling. The potentials at the atoms of an r²SCAN superlattice line up the two layers, whose middles are held while the interfaces relax, and the barriers are the mean of its two interfaces'."}, "check_against_measurements": {"summary": "The barrier for holes was compared with five measured junctions (Schafranek et al., 2011; Treske et al., 2015; Baniecki et al., 2017; Kim et al., 2019; Hoffmann et al., 2026), which are too few for a verdict. Two of the five are photoemission values that their authors think 0.3 and 0.4 eV too small, and two more junctions were left out since laboratories disagree. Its mean error was 0.58 eV in a value, more than the measured values' mean size of 0.34 eV, and 0.43 eV in a change between two junctions, which beats predicting no change (0.73 eV) only through one of the five. Two barriers calculated as 1.1 eV were measured as 0.16 and 0.30 eV, and one calculated as −0.54 eV as 0.15 eV. HSE06, which hadn't been chosen beforehand, did better on the same five, with 0.37 eV in a value and 0.16 eV in a change. The barrier for electrons did worse than predicting no change, with a mean error of 1.2 eV on six junctions, whose values were derived from valence offsets and gaps, or from tunnelling fits that their authors call underestimates (Kim et al., 2017 and 2019; Cho et al., 2021). Alloys and the gaps are unchecked.", "properties": {"barrier for holes": {"bar": "missed, with too few cases, an error in a change of 0.43 eV, against a bar of 0.35 and 0.73 for predicting no change, and an error in a value of 0.58 eV, against a bar of 0.17", "least_change_taken_as_resolved": "0.75 eV"}}, "failed": {"barrier for electrons": "an error in a change of 0.83 eV, against a bar of 0.13 and 0.27 for predicting no change"}}, "warnings": "An alloy is one small ordered cell, the interfaces are undoped, and the atoms don't vibrate. Whether a layer could be grown, or would relax its strain, separate or take another structure, is untested. Each bulk layer keeps a centre of inversion, so a ferroelectric is calculated unpolarised. The superlattice's free planes can polarise. In five junctions with a titanate, barring their moves in the plane changed the r²SCAN line-up by up to 0.05 eV. Relaxed in the DFT code's r²SCAN, eleven alloys' lattice constants lay from 0.1% below to 0.8% above the interpolated ones, so an alloy's strains can be out by that much. Two B cations in equal amounts are in rock-salt order, whose gap may be far from a random alloy's. The layers share an AO plane at one interface and a BO₂ plane at the other, and the barriers are the mean of the two. Those planes leave no charge even where the cations' valences differ, so any electron gas is left out.", "definitions": "The barrier for electrons is the second layer's conduction edge less the first's, and that for holes is the first's valence edge less the second's. Of the four methods, the last is the result, and the only one that the check against measurements speaks of. The substrate only sets the lattice in the plane. Strain is positive under tension, against a lattice that in an alloy is interpolated linearly between calculated ones.", "barriers_from_the_first_layer_into_the_second_eV": {"r²SCAN": {"electrons": -2.417, "holes": 0.541}, "HSE06": {"electrons": -2.48, "holes": 0.722}, "dielectric-dependent hybrid": {"electrons": -2.517, "holes": 0.531}, "that hybrid with spin–orbit coupling": {"electrons": -2.005, "holes": 0.52}}, "calculated_alignment": "staggered (type II)", "layers": [{"material": "Y₀.₅Bi₀.₅Sc₀.₅In₀.₅O₃", "is_an_ordered_model_of_an_alloy": true, "strains_along_the_cell_vectors_in_the_plane_percent": [0.0, 0.0], "principal_strains_in_the_plane_percent": [0.0, 0.0], "strain_along_the_growth_percent": 0.02, "mean_bonds_A": {"In–O": 2.172, "Sc–O": 2.11}, "mean_B_O_B_angles_degrees": {"in the plane": 140.8, "across the plane": 137.6}, "electronic_permittivity_r2scan": 5.03, "share_of_exact_exchange": 0.199, "orbitals_of_the_edges_r2scan": {"valence": {"O 2s": 0.007, "O 2p": 0.809, "Sc 3d": 0.015, "Y 4d": 0.014, "Bi 6s": 0.138, "Bi 6p": 0.009}, "conduction": {"O 2s": 0.122, "O 2p": 0.157, "In 5s": 0.088, "Sc 4s": 0.012, "Sc 3d": 0.147, "Y 4d": 0.047, "Bi 6p": 0.424}}, "gap_eV": {"r²SCAN": 3.787, "HSE06": 4.546, "dielectric-dependent hybrid": 4.873, "that hybrid with spin–orbit coupling": 4.33}, "structure_before_relaxing_A": {"symbols": ["O", "O", "O", "O", "O", "O", "O", "O", "O", "O", "O", "O", "In", "Sc", "Sc", "In", "Y", "Bi", "Y", "Bi"], "cell": [[5.685, 0.0, 0.0], [0.0, 5.685, 0.0], [0.0, 0.0, 8.039]], "positions": [[1.279125, 1.563375, -0.200995], [4.121625, 1.279125, 0.200995], [1.563375, 4.405875, -0.200995], [4.405875, 4.121625, 0.200995], [0.284222, 0.0, 2.00975], [2.558278, 2.8425, 2.00975], [1.279125, 1.563375, 4.220495], [4.121625, 1.279125, 3.818505], [1.563375, 4.405875, 4.220495], [4.405875, 4.121625, 3.818505], [-0.284222, 0.0, 6.02925], [3.126722, 2.8425, 6.02925], [0.0, 0.0, 0.0], [2.8425, 2.8425, 0.0], [0.0, 0.0, 4.0195], [2.8425, 2.8425, 4.0195], [2.8425, 0.0, 2.00975], [0.0, 2.8425, 2.00975], [2.8425, 0.0, 6.02925], [0.0, 2.8425, 6.02925]]}, "structure_after_relaxing_A": {"symbols": ["O", "O", "O", "O", "O", "O", "O", "O", "O", "O", "O", "O", "In", "Sc", "Sc", "In", "Y", "Bi", "Y", "Bi"], "cell": [[5.685, 0.0, 0.0], [0.0, 5.685, 0.0], [0.015189, -0.017571, 8.04039]], "positions": [[1.153485, 1.725859, 7.49483], [3.845443, 1.073538, 0.500723], [1.854746, 4.593892, 7.539667], [4.546704, 3.941571, 0.545561], [0.755106, 0.201771, 2.042307], [2.144716, 3.179286, 1.979203], [1.099486, 1.691461, 4.587963], [3.906199, 1.024679, 3.540122], [1.79399, 4.64275, 4.500268], [4.600703, 3.975969, 3.452428], [4.945083, -0.219341, 5.998083], [3.555473, 2.488144, 6.061187], [-0.0, 0.0, -0.0], [2.8425, 2.8425, -0.0], [0.007595, -0.008785, 4.020195], [2.850095, 2.833715, 4.020195], [2.911558, -0.299616, 2.017132], [-0.074008, 2.614409, 2.000406], [2.788631, 0.282045, 6.023258], [0.089197, 3.05302, 6.039984]]}}, {"material": "KNbO₃", "is_an_ordered_model_of_an_alloy": false, "strains_along_the_cell_vectors_in_the_plane_percent": [0.58, 0.58], "principal_strains_in_the_plane_percent": [0.58, 0.58], "strain_along_the_growth_percent": -0.22, "mean_bonds_A": {"Nb–O": 2.005}, "mean_B_O_B_angles_degrees": {"in the plane": 180.0, "across the plane": 180.0}, "electronic_permittivity_r2scan": 5.76, "share_of_exact_exchange": 0.173, "orbitals_of_the_edges_r2scan": {"valence": {"O 2p": 1.0}, "conduction": {"Nb 4d": 1.0}}, "gap_eV": {"r²SCAN": 1.911, "HSE06": 2.787, "dielectric-dependent hybrid": 2.887, "that hybrid with spin–orbit coupling": 2.846}, "structure_before_relaxing_A": {"symbols": ["O", "O", "O", "O", "O", "O", "O", "O", "O", "O", "O", "O", "Nb", "Nb", "Nb", "Nb", "K", "K", "K", "K"], "cell": [[5.685, 0.0, 0.0], [0.0, 5.685, 0.0], [0.0, 0.0, 7.964133]], "positions": [[1.279125, 1.563375, -0.199132], [4.121625, 1.279125, 0.199132], [1.563375, 4.405875, -0.199132], [4.405875, 4.121625, 0.199132], [0.28421, 0.0, 1.991033], [2.55829, 2.8425, 1.991033], [1.279125, 1.563375, 4.181198], [4.121625, 1.279125, 3.782935], [1.563375, 4.405875, 4.181198], [4.405875, 4.121625, 3.782935], [-0.28421, 0.0, 5.973099], [3.12671, 2.8425, 5.973099], [0.0, 0.0, 0.0], [2.8425, 2.8425, 0.0], [0.0, 0.0, 3.982066], [2.8425, 2.8425, 3.982066], [2.8425, 0.0, 1.991033], [0.0, 2.8425, 1.991033], [2.8425, 0.0, 5.973099], [0.0, 2.8425, 5.973099]]}, "structure_after_relaxing_A": {"symbols": ["O", "O", "O", "O", "O", "O", "O", "O", "O", "O", "O", "O", "Nb", "Nb", "Nb", "Nb", "K", "K", "K", "K"], "cell": [[5.685, 0.0, 0.0], [0.0, 5.685, 0.0], [0.0, 0.0, 7.974515]], "positions": [[1.421401, 1.421126, 7.974432], [4.263901, 1.421374, 8.2e-05], [1.421099, 4.263626, 7.974432], [4.263599, 4.263874, 8.2e-05], [-0.000623, -6.4e-05, 1.993629], [2.843123, 2.842436, 1.993629], [1.421401, 1.421126, 3.98734], [4.263901, 1.421374, 3.987175], [1.421099, 4.263626, 3.98734], [4.263599, 4.263874, 3.987175], [5.685623, 6.4e-05, 5.980886], [2.841877, 2.842564, 5.980886], [-0.0, -0.0, 0.0], [2.8425, 2.8425, 0.0], [0.0, -0.0, 3.987257], [2.8425, 2.8425, 3.987257], [2.841835, -0.000427, 1.993629], [0.000665, 2.842073, 1.993629], [2.843165, 0.000427, 5.980886], [-0.000665, 2.842927, 5.980886]]}}], "superlattice": {"thicknesses_A": {"KNbO₃": 21.9, "Y₀.₅Bi₀.₅Sc₀.₅In₀.₅O₃": 26.1}, "atoms_held": [1, 3, 6, 8, 11, 14, 17, 20, 23, 26, 29, 31, 34, 36, 39, 42, 45, 48, 51, 53, 56, 59, 63, 66, 70, 73, 76, 79, 82, 85, 89, 92, 95, 98, 102, 105, 108, 111, 115, 118], "structure_before_relaxing_A": {"symbols": ["O", "O", "O", "O", "O", "O", "O", "O", "O", "O", "O", "O", "O", "O", "O", "O", "O", "O", "O", "O", "O", "O", "O", "O", "O", "O", "O", "O", "O", "O", "O", "O", "O", "Nb", "Nb", "Nb", "Nb", "Nb", "Nb", "Nb", "Nb", "Nb", "Nb", "Nb", "K", "K", "K", "K", "K", "K", "K", "K", "K", "K", "K", "O", "O", "O", "O", "O", "O", "O", "O", "O", "O", "O", "O", "O", "O", "O", "O", "O", "O", "O", "O", "O", "O", "O", "O", "O", "O", "O", "O", "O", "O", "O", "O", "O", "O", "O", "O", "O", "O", "O", "In", "In", "In", "Sc", "Sc", "Sc", "Sc", "Sc", "Sc", "Sc", "In", "In", "In", "Y", "Y", "Y", "Bi", "Bi", "Bi", "Y", "Y", "Y", "Y", "Bi", "Bi", "Bi"], "cell": [[5.685, 0.0, 0.0], [0.0, 5.685, 0.0], [0.049364, -0.057106, 48.061184]], "positions": [[1.470765, 1.36402, 48.061101], [1.421401, 1.421126, 7.974432], [1.421401, 1.421126, 15.948947], [4.263901, 1.421374, 7.974597], [4.263901, 1.421374, 15.949112], [1.470463, 4.20652, 48.061101], [1.421099, 4.263626, 7.974432], [1.421099, 4.263626, 15.948947], [4.263599, 4.263874, 7.974597], [4.263599, 4.263874, 15.949112], [5.684377, -6.4e-05, 1.993629], [5.684377, -6.4e-05, 9.968144], [5.684377, -6.4e-05, 17.942659], [2.843123, 2.842436, 1.993629], [2.843123, 2.842436, 9.968144], [2.843123, 2.842436, 17.942659], [1.421401, 1.421126, 3.98734], [1.421401, 1.421126, 11.961855], [1.421401, 1.421126, 19.93637], [4.263901, 1.421374, 3.987175], [4.263901, 1.421374, 11.96169], [4.263901, 1.421374, 19.936205], [1.421099, 4.263626, 3.98734], [1.421099, 4.263626, 11.961855], [1.421099, 4.263626, 19.93637], [4.263599, 4.263874, 3.987175], [4.263599, 4.263874, 11.96169], [4.263599, 4.263874, 19.936205], [5.685623, 6.4e-05, 5.980886], [5.685623, 6.4e-05, 13.955401], [2.841877, 2.842564, 5.980886], [2.841877, 2.842564, 13.955401], [2.841877, 2.842564, 21.929916], [-0.0, -0.0, 0.0], [5.685, -0.0, 7.974515], [5.685, -0.0, 15.94903], [2.8425, 2.8425, 7.974515], [2.8425, 2.8425, 15.94903], [5.685, -0.0, 3.987257], [5.685, -0.0, 11.961772], [5.685, -0.0, 19.936287], [2.8425, 2.8425, 3.987257], [2.8425, 2.8425, 11.961772], [2.8425, 2.8425, 19.936287], [2.841835, -0.000427, 1.993629], [2.841835, -0.000427, 9.968144], [2.841835, -0.000427, 17.942659], [5.685665, 2.842073, 1.993629], [5.685665, 2.842073, 9.968144], [5.685665, 2.842073, 17.942659], [2.843165, 0.000427, 5.980886], [2.843165, 0.000427, 13.955401], [5.684335, 2.842927, 5.980886], [5.684335, 2.842927, 13.955401], [5.684335, 2.842927, 21.929916], [1.142093, 1.739037, 23.394454], [1.157282, 1.721466, 31.434844], [1.172471, 1.703895, 39.475234], [3.84924, 1.069145, 24.440737], [3.864429, 1.051574, 32.481127], [3.879618, 1.034003, 40.521517], [3.845443, 1.073538, 0.500723], [1.843354, 4.60707, 23.439291], [1.858543, 4.589499, 31.479681], [1.873732, 4.571928, 39.520071], [4.550501, 3.937178, 24.485575], [4.56569, 3.919607, 32.525965], [4.580879, 3.902036, 40.566355], [4.546704, 3.941571, 0.545561], [0.758903, 0.197378, 25.982321], [0.774092, 0.179807, 34.022711], [0.789281, 0.162236, 42.063101], [2.148513, 3.174893, 25.919217], [2.163702, 3.157322, 33.959607], [2.178891, 3.139751, 41.999997], [1.103283, 1.687068, 28.527977], [1.118472, 1.669497, 36.568367], [1.133661, 1.651926, 44.608757], [3.909996, 1.020286, 27.480136], [3.925185, 1.002715, 35.520526], [3.940374, 0.985144, 43.560916], [1.797787, 4.638357, 28.440282], [1.812976, 4.620786, 36.480672], [1.828165, 4.603215, 44.521062], [4.6045, 3.971576, 27.392442], [4.619689, 3.954005, 35.432832], [4.634878, 3.936434, 43.473222], [4.933691, 5.478837, 21.897707], [4.94888, 5.461266, 29.938097], [4.964069, 5.443695, 37.978487], [4.979258, 5.426124, 46.018877], [3.55927, 2.483751, 30.001201], [3.574459, 2.46618, 38.041591], [3.589648, 2.448609, 46.081981], [5.688797, -0.004393, 23.940014], [5.703986, -0.021964, 31.980404], [5.719175, -0.039535, 40.020794], [2.846297, 2.838107, 23.940014], [2.861486, 2.820536, 31.980404], [2.876675, 2.802965, 40.020794], [2.8425, 2.8425, -0.0], [5.696392, -0.013178, 27.960209], [5.711581, -0.030749, 36.000599], [5.72677, -0.04832, 44.040989], [2.853892, 2.829322, 27.960209], [2.869081, 2.811751, 36.000599], [2.88427, 2.79418, 44.040989], [2.915355, 5.380991, 25.957146], [2.930544, 5.36342, 33.997536], [2.945733, 5.345849, 42.037926], [5.614789, 2.610016, 25.94042], [5.629978, 2.592445, 33.98081], [5.645167, 2.574874, 42.0212], [2.777239, 0.295223, 21.922882], [2.792428, 0.277652, 29.963272], [2.807617, 0.260081, 38.003662], [2.822806, 0.24251, 46.044052], [0.092994, 3.048627, 29.979998], [0.108183, 3.031056, 38.020388], [0.123372, 3.013485, 46.060778]]}, "structure_after_relaxing_A": {"symbols": ["O", "O", "O", "O", "O", "O", "O", "O", "O", "O", "O", "O", "O", "O", "O", "O", "O", "O", "O", "O", "O", "O", "O", "O", "O", "O", "O", "O", "O", "O", "O", "O", "O", "Nb", "Nb", "Nb", "Nb", "Nb", "Nb", "Nb", "Nb", "Nb", "Nb", "Nb", "K", "K", "K", "K", "K", "K", "K", "K", "K", "K", "K", "O", "O", "O", "O", "O", "O", "O", "O", "O", "O", "O", "O", "O", "O", "O", "O", "O", "O", "O", "O", "O", "O", "O", "O", "O", "O", "O", "O", "O", "O", "O", "O", "O", "O", "O", "O", "O", "O", "O", "In", "In", "In", "Sc", "Sc", "Sc", "Sc", "Sc", "Sc", "Sc", "In", "In", "In", "Y", "Y", "Y", "Bi", "Bi", "Bi", "Y", "Y", "Y", "Y", "Bi", "Bi", "Bi"], "cell": [[5.685, 0.0, 0.0], [0.0, 5.685, 0.0], [0.049364, -0.057106, 48.061184]], "positions": [[1.220795, 1.474601, 47.585215], [1.421401, 1.421126, 7.974432], [1.378036, 1.413989, 15.917755], [4.263901, 1.421374, 7.974597], [4.224644, 1.430243, 15.974547], [1.673281, 4.484254, 47.552139], [1.421099, 4.263626, 7.974432], [1.379659, 4.268277, 15.924175], [4.263599, 4.263874, 7.974597], [4.216028, 4.256049, 15.989493], [5.799336, 0.014894, 1.925277], [5.684377, -6.4e-05, 9.968144], [5.763342, -0.00679, 17.951717], [2.717636, 2.849337, 2.056401], [2.843123, 2.842436, 9.968144], [2.708743, 2.798923, 17.937035], [1.384783, 1.389349, 4.02843], [1.421401, 1.421126, 11.961855], [1.483579, 1.28453, 20.212106], [4.239628, 1.411138, 3.955638], [4.263901, 1.421374, 11.96169], [4.286466, 1.407702, 19.762278], [1.371972, 4.265654, 4.026426], [1.421099, 4.263626, 11.961855], [1.472968, 4.268953, 20.111464], [4.239375, 4.258095, 3.955799], [4.263599, 4.263874, 11.96169], [4.269401, 4.235543, 19.766882], [5.653187, -0.00413, 5.978689], [5.685623, 6.4e-05, 13.955401], [2.835869, 2.840054, 5.998506], [2.841877, 2.842564, 13.955401], [3.1606, 2.674648, 21.806492], [-0.117356, 0.020661, 0.006729], [5.685, 0.0, 7.974515], [5.821842, 0.001924, 15.950056], [2.8425, 2.8425, 7.974515], [2.963665, 2.841493, 15.952216], [5.815583, -0.013572, 4.027971], [5.685, 0.0, 11.961772], [5.645893, 0.139071, 19.95533], [2.97422, 2.83003, 3.947503], [2.8425, 2.8425, 11.961772], [2.877862, 3.008931, 19.933772], [2.841957, -0.033649, 2.045055], [2.841835, -0.000427, 9.968144], [2.859781, 0.037963, 17.917147], [5.732379, 2.801839, 2.057212], [5.685665, 2.842073, 9.968144], [5.718518, 2.879236, 17.913823], [2.875346, -0.005017, 5.998435], [2.843165, 0.000427, 13.955401], [5.711049, 2.837039, 6.001857], [5.684335, 2.842927, 13.955401], [5.711081, 3.002414, 21.933927], [1.362673, 1.613899, 23.500765], [1.157282, 1.721466, 31.434844], [1.179787, 1.702154, 39.467857], [3.946782, 1.082852, 24.209783], [3.864429, 1.051574, 32.481127], [3.892467, 1.0484, 40.532923], [4.025397, 1.088636, 0.055483], [1.956578, 4.663803, 23.490159], [1.858543, 4.589499, 31.479681], [1.874638, 4.572902, 39.514636], [4.576227, 3.997284, 24.490428], [4.56569, 3.919607, 32.525965], [4.570773, 3.917398, 40.583945], [4.620905, 3.98904, 0.078306], [0.814628, 0.182264, 26.013958], [0.774092, 0.179807, 34.022711], [0.804111, 0.161558, 42.049827], [2.191257, 3.21633, 25.91712], [2.163702, 3.157322, 33.959607], [2.170547, 3.148115, 41.989137], [1.147103, 1.686734, 28.529097], [1.118472, 1.669497, 36.568367], [1.168072, 1.610202, 44.626942], [3.967982, 1.064435, 27.359243], [3.925185, 1.002715, 35.520526], [3.953924, 0.981499, 43.569988], [1.795995, 4.616876, 28.493406], [1.812976, 4.620786, 36.480672], [1.834837, 4.606216, 44.522058], [4.653456, 3.971113, 27.386501], [4.619689, 3.954005, 35.432832], [4.645336, 3.924691, 43.49782], [5.137766, 5.63514, 21.829822], [4.94679, 5.472148, 29.926241], [4.964069, 5.443695, 37.978487], [5.068476, 5.418658, 46.016437], [3.572172, 2.481304, 29.993678], [3.574459, 2.46618, 38.041591], [3.501248, 2.505862, 46.037295], [5.804818, -0.012348, 23.961871], [5.703986, -0.021964, 31.980404], [5.724464, -0.036734, 40.016919], [2.825836, 2.884752, 23.938738], [2.861486, 2.820536, 31.980404], [2.87258, 2.806717, 40.017905], [2.865885, 2.909921, -0.018367], [5.73154, 0.000335, 27.949091], [5.711581, -0.030749, 36.000599], [5.766824, -0.038714, 44.015422], [2.890667, 2.847175, 27.953069], [2.869081, 2.811751, 36.000599], [2.850874, 2.789277, 44.014438], [2.97498, 5.424448, 25.844692], [2.930544, 5.36342, 33.997536], [2.962211, 5.348145, 42.039602], [5.652941, 2.64669, 25.91402], [5.629978, 2.592445, 33.98081], [5.62679, 2.579154, 42.02698], [2.86482, 0.416005, 22.127685], [2.789019, 0.282649, 29.982751], [2.807617, 0.260081, 38.003662], [2.797808, 0.272079, 46.036467], [0.120788, 3.064279, 29.959013], [0.108183, 3.031056, 38.020388], [0.043848, 3.05345, 46.098668]]}}, "run_times": ["r²SCAN relaxation of a strained layer in the DFT code, 4 runs (20 atoms): 30 to 132 s each on 16 vCPUs (Intel Xeon).", "r²SCAN bands and permittivity of a strained layer in the DFT code, 2 runs (20 atoms): 43 to 101 s each on 16 vCPUs (AMD EPYC).", "r²SCAN, HSE06, dielectric-dependent hybrid and spin–orbit levels of a strained layer in the DFT code, 2 runs (20 atoms): 157 to 199 s each on 16 vCPUs (Intel Xeon).", "r²SCAN relaxation of the superlattice (120 atoms): 249 s on 16 vCPUs (AMD EPYC)."]}